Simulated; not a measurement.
{"series": "Cu(111) | about 7.5 O atoms per nm² | another conductor", "what_changes": "that conductor, and with it the match of the lattices", "about": "These values are gathered from the members' own records, and the series may have further members that aren't given here. A pair of members is compared in the methods that have both. The methods disagree on it if two put it in opposite orders, each by more than any stated margin, and it's otherwise too close to tell if one is within that margin. Signs are counted likewise. A percentage is null where the mean size is within the margin. Agreement between methods doesn't show that they're right.", "quantities": [{"quantity": "the specific resistance at 300 K, in fΩ m²", "methods_and_checks": [{"for": ["Cu(111)", "Mo(110)", "Ru(0001)", "W(110)"], "about": "Landauer transmission at zero bias between perfect leads, by plane-wave DFT, with every method on one structure. The value is 1/G − (1/G₁ + 1/G₂)/2, where G₁ and G₂ are the ballistic conductances of the two leads alone. A join with foreign atoms is in the lowest form that was found with the conductors' faces free to rearrange, and not as a process would leave it. Leads of one conductor are aligned or twinned, so their clean join has no ordinary grain boundary and little or no resistance, whereas two conductors' has its own. Its values can differ twofold between nearly tied forms, or between repeats. This method missed its lab check. On sharp joins of 27 pairs of elemental metals, the main method differed from the resistances measured in cold, mostly sputtered multilayers by a factor of 1.8 on average, with 16 too high, and several off by over threefold. A magnet counted by a quarter of the sum of its two spins' resistances. Without the 4 pairs that mix most in those samples the mean factor was 1.6. Where two pairs' measurements differ by over 75%, it ordered them rightly 83% of the time. Through a layer of h-BN it was many orders of magnitude under the one measurement, whose transferred sheet may not have been in clean contact. We found no usable measurement for a conducting liner, a residue or a compound's join."}, {"for": ["Co(0001)"], "about": "Landauer transmission at zero bias between perfect leads, by plane-wave DFT, with every method on one structure. The value is 1/G − (1/G₁ + 1/G₂)/2, where G₁ and G₂ are the ballistic conductances of the two leads alone. In a magnet each spin's resistance is found alone, and the two are combined in parallel. A join with foreign atoms is in the lowest form that was found with the conductors' faces free to rearrange, and not as a process would leave it. Leads of one conductor are aligned or twinned, so their clean join has no ordinary grain boundary and little or no resistance, whereas two conductors' has its own. Its values can differ twofold between nearly tied forms, or between repeats. This method missed its lab check. On sharp joins of 27 pairs of elemental metals, the main method differed from the resistances measured in cold, mostly sputtered multilayers by a factor of 1.8 on average, with 16 too high, and several off by over threefold. A magnet counted by a quarter of the sum of its two spins' resistances. Without the 4 pairs that mix most in those samples the mean factor was 1.6. Where two pairs' measurements differ by over 75%, it ordered them rightly 83% of the time. Through a layer of h-BN it was many orders of magnitude under the one measurement, whose transferred sheet may not have been in clean contact. We found no usable measurement for a conducting liner, a residue or a compound's join."}], "members": [{"member": "Cu(111)", "note": "It has 7.5 per nm². From the bottom up, the repeat's layers of atoms around the O are 12 Cu / 12 Cu / 5 O / 12 Cu / 12 Cu, with 2.1, 1.3, 1.3 and 2.1 Å between their mean heights. The plane there that the fewest bonds between the leads' atoms cross has 14% as many as in the lower crystal, counting a bond as fading from 2.6 to 2.91 Å. Other forms, in r²SCAN: 1.3 (0.02 J/m² higher) and 1.54 (0.02 J/m² higher).", "r²SCAN": 1.27, "PBEsol": 1.19, "LAK": 1.32}, {"member": "Co(0001)"}, {"member": "Mo(110)", "note": "It has 7.8 per nm². 11:14 cells of Mo:Cu, with their closest rows 4° apart and strains of up to 1.7%. From the bottom up, the repeat's layers of atoms around the O are 11 Mo / 11 Mo / 6 O / 11 Cu / 14 Cu, with 2.2, 1.2, 1.4 and 2.1 Å between their mean heights. The plane there that the fewest bonds between the leads' atoms cross has 58% as many as in the lower crystal, counting a bond as fading from 2.77 to 3.09 Å. Other forms, in r²SCAN: 1.36 (0.01 J/m² higher) and 1.35 (0.03 J/m² higher).", "r²SCAN": 1.33, "PBEsol": 1.27, "LAK": 1.39}, {"member": "Ru(0001)", "note": "It has 6.8 per nm². 13:12 cells of Cu:Ru, with their closest rows 16° apart and strains of up to 1.4%. From the bottom up, the repeat's layers of atoms around the O are 13 Cu / 13 Cu / 3 O + 1 Cu / 10 Cu / 2 O / 12 Ru / 12 Ru, with 2.1, 1.3, 1.0, 1.1, 1.1 and 2.1 Å between their mean heights. The plane there that the fewest bonds between the leads' atoms cross has 58% as many as in the lower crystal, counting a bond as fading from 2.72 to 3.04 Å. Other forms, in r²SCAN: 1.14 (0.03 J/m² higher) and 1.09 (0.05 J/m² higher).", "r²SCAN": 1.34, "PBEsol": 1.3, "LAK": 1.36}, {"member": "W(110)", "note": "It has 7.0 per nm². 14:18 cells of W:Cu, with their closest rows 6° apart and strains of up to 1.3%. From the bottom up, the repeat's layers of atoms around the O are 14 W / 14 W / 7 O / 15 Cu (over 0.6 Å) / 18 Cu, with 2.2, 1.2, 1.4 and 2.1 Å between their mean heights. The plane there that the fewest bonds between the leads' atoms cross has 77% as many as in the lower crystal, counting a bond as fading from 2.82 to 3.15 Å. Other forms, in r²SCAN: 1.86 (0.00 J/m² higher) and 1.79 (0.01 J/m² higher).", "r²SCAN": 1.81, "PBEsol": 1.67, "LAK": 1.99, "PBEsol+SOC": 1.9}]}, {"quantity": "the least work of separation that was found, with the foreign atoms free to take either face, in J/m²", "methods_and_checks": ["Plane-wave DFT, at 0 K, with the other methods as single points. A join with foreign atoms is in the lowest form that was found with the conductors' faces free to rearrange, and not as a process would leave it. Leads of one conductor are aligned or twinned, so their clean join has no ordinary grain boundary and little or no resistance, whereas two conductors' has its own. Its values can differ twofold between nearly tied forms, or between repeats. The work of separation is the least that was found for a cut at the join, with the foreign atoms free to take any place on either face, so a fast crack may need more. The leads' atoms only relax after each such move, though that can rebuild a face. None comes from or goes to the bulk on parting, so the faces keep any vacancies of the join. Works of adhesion missed our lab check, on 12 similar pairs, nearly all with Cu. Clean cells at 0 K differed from the measurements, most of which were made hot, by 99% of their size on average (10 too high)."], "members": [{"member": "Cu(111)", "note": "It has 7.5 per nm². From the bottom up, the repeat's layers of atoms around the O are 12 Cu / 12 Cu / 5 O / 12 Cu / 12 Cu, with 2.1, 1.3, 1.3 and 2.1 Å between their mean heights. The plane there that the fewest bonds between the leads' atoms cross has 14% as many as in the lower crystal, counting a bond as fading from 2.6 to 2.91 Å.", "r²SCAN": 1.55, "PBEsol": 1.49, "RPBE": 0.67}, {"member": "Co(0001)"}, {"member": "Mo(110)", "note": "It has 7.8 per nm². 11:14 cells of Mo:Cu, with their closest rows 4° apart and strains of up to 1.7%. From the bottom up, the repeat's layers of atoms around the O are 11 Mo / 11 Mo / 6 O / 11 Cu / 14 Cu, with 2.2, 1.2, 1.4 and 2.1 Å between their mean heights. The plane there that the fewest bonds between the leads' atoms cross has 58% as many as in the lower crystal, counting a bond as fading from 2.77 to 3.09 Å.", "r²SCAN": 1.84, "PBEsol": 1.91, "RPBE": 1.09}, {"member": "Ru(0001)", "note": "It has 6.8 per nm². 13:12 cells of Cu:Ru, with their closest rows 16° apart and strains of up to 1.4%. From the bottom up, the repeat's layers of atoms around the O are 13 Cu / 13 Cu / 3 O + 1 Cu / 10 Cu / 2 O / 12 Ru / 12 Ru, with 2.1, 1.3, 1.0, 1.1, 1.1 and 2.1 Å between their mean heights. The plane there that the fewest bonds between the leads' atoms cross has 58% as many as in the lower crystal, counting a bond as fading from 2.72 to 3.04 Å. On parting, 5 Cu of the leads moved by over 1 Å (up to 1.5), and the work includes whatever that rebuilding gains.", "r²SCAN": 1.78, "PBEsol": 1.78, "RPBE": 0.96}, {"member": "W(110)", "note": "It has 7.0 per nm². 14:18 cells of W:Cu, with their closest rows 6° apart and strains of up to 1.3%. From the bottom up, the repeat's layers of atoms around the O are 14 W / 14 W / 7 O / 15 Cu (over 0.6 Å) / 18 Cu, with 2.2, 1.2, 1.4 and 2.1 Å between their mean heights. The plane there that the fewest bonds between the leads' atoms cross has 77% as many as in the lower crystal, counting a bond as fading from 2.82 to 3.15 Å.", "r²SCAN": 1.96, "PBEsol": 2.03, "RPBE": 1.21}]}]}